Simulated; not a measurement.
{"formula": "Ba2SiSe2S2", "space_group": "P2_1/m", "property": "refractive index and optical absorption", "method": {"name": "r²SCAN+rVV10 by independent particles, moved to HSE06's gap, without excitons, local fields, phonons or spin–orbit coupling", "program": "dft", "known_error": "In our tests on 54 crystals with direct gaps over 1.2 eV, it missed the refractive index measured below the gap by 3% on average, while Abbe numbers were about a quarter too high, and absorption near the edge was often only half the measured."}, "notes": ["The onsets share the error of HSE06's gap. In our tests on 150 semiconductors to which it gave 1 to 4 eV, HSE06 missed the measured gap by 0.3 eV on average, and was up to about 1 eV too narrow in ionic ones.", "Coordinates of k are in the reciprocal axes of the conventional cell.", "The remaining notes are on the crystal's structure and ground state.", "The gap in r²SCAN+rVV10 is typically 20 to 30% too narrow, by our tests."], "values": {"refractive_index_at_long_wavelengths": 2.27, "electronic_permittivity": 5.14, "refractive_index_at_589_nm": 2.37, "refractive_index_at_589_nm_by_polarisation": {"at 31° from a": 2.35, "at 11° from c": 2.36, "along b": 2.39}, "birefringence_at_long_wavelengths": 0.028, "birefringence_at_589_nm": 0.044, "abbe_number": 17, "onset_of_direct_absorption_at_1_per_μm_eV": 3.53, "onset_above_band_gap_eV": 0.13, "onset_of_direct_absorption_at_10_per_μm_eV": 4.26, "direct_absorption_at_589_nm_per_μm": 0, "efficiency_of_an_ideal_solar_cell_0.5_μm_thick_by_direct_absorption_percent": 1.2}, "structure": {"cell": {"a": 6.559, "b": 6.989, "c": 9.113, "beta": 109.89}, "sites": [["Ba", "2e", 0.1688, 0.25, 0.4053], ["Ba", "2e", 0.296, 0.25, 0.9637], ["Si", "2e", 0.6958, 0.25, 0.7797], ["Se", "4f", 0.476, 0.5079, 0.7128], ["S", "2e", 0.8459, 0.25, 0.029], ["S", "2e", 0.9145, 0.25, 0.6542]], "relaxed_in": "r²SCAN+rVV10", "starting_structure": "a calculated one from the Open Quantum Materials Database"}, "ground_state": {"method": "r²SCAN+rVV10", "program": "dft", "energy_above_hull_meV_per_atom": 37, "magnetic_order": "none"}, "notes_on_the_results": {"notes": ["Every transition is moved up by 0.50 eV, which makes the least direct gap 3.42 eV, as in HSE06. The band gap in HSE06 is 3.40 eV, and without phonons nothing is absorbed between the two.", "The transition across r²SCAN+rVV10's least direct gap, at a point near k = (0.17, 0, 0.16), is weak: its Kane energy 2|p|²/m is 0.61 eV, as a mean over polarisations. The first transition at that point whose mean Kane energy is 1 eV or more lies 1.33 eV higher.", "Some polarisation reaches 1 per μm at 3.44 eV, and at 4.00 eV all of them do, a spread of 0.56 eV. The first polarisation lies along b and the last nearly perpendicular to the ab plane, 90° apart.", "Up to 10 eV, the mean ε₂, smoothed by 0.1 eV, has a peak of 8.4 at 7.3 eV.", "The remaining notes are on the crystal's structure and ground state.", "The crystal lies 37 meV per atom above another structure of this formula, one from OQMD in space group P2_1/m too but with its atoms arranged differently."]}, "run_times": {"this_property": ["HSE06 single point with band energies (14 atoms, 24 k-points, bands at 5 k-points): 22 s on 16 vCPUs (AMD EPYC).", "r²SCAN+rVV10 single point with independent-particle optics (14 atoms, 54 k-points, 158 bands, k·p interpolation between the k-points): 1.7 min on 4 vCPUs (AMD EPYC).", "r²SCAN+rVV10 single point with independent-particle optics (14 atoms, 54 k-points, 1 k-point for the optics, 50 empty bands): 42 s on 4 vCPUs (AMD EPYC).", "Together these used 15 vCPU-minutes."]}}